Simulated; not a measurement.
{"formula": "La8CoCu2", "space_group": "C2/m", "property": "orbital make-up of the electronic states", "method": {"name": "r²SCAN, with Löwdin's projections of the states", "program": "our DFT code", "known_error": "In our tests on 61 crystals, our DFT code and VASP agreed within 0.05 eV on a centre and 1 point on a share nine times in ten, but another choice of orbitals often changes a share by 10 to 60% of itself, and typically moves a centre by 0.1 eV, or by 0.3 for an early metal's d and 0.7 for a metal's p."}, "notes": ["Our DFT code projects the states on free atoms' orbitals, made orthogonal by Löwdin's method, and our own script averages over energy, so counts and shares are approximate.", "A shell's centre is the mean energy of the middle 80% of its filled states, over all its element's atoms, and its marks are the means around their 10% and 90% points. Its count includes its share of the bonds, so a formally empty shell has one too.", "Energies are from the Fermi level, and states are counted down to −12 eV, or −17 for La 5d. A shell may have gaps between its marks, so its centre is a mean and needn't be a level. Weight in a distant band can pull a mark far out, and the centre too.", "Densities of states are of both spins, and are converged to about 5%, except beside narrow peaks and in dips. Those at the Fermi level are averaged over about 0.1 eV, so beside a steep edge they take in its tail.", "The rest of the states lies in shells that aren't named, such as most elements' outer s, or in no orbital, as between the atoms. Most metals' empty p shells aren't projected on, so their neighbours' counts and shares take in part of that weight.", "The d shell of La is wide enough to take in part of the neighbours' states, so its weight in the filled states and at the Fermi level can be too high.", "The f shell of La is empty in the free atom, so its count is mixed in from other states, and its weight in the filled states and at the Fermi level depends much on the projection.", "The remaining notes are on the crystal's structure and ground state.", "r²SCAN puts the magnetic metals Cr, Fe and Co too low in energy beside many of their compounds, so one that has been made can seem unstable, most of all where that element is among its competing phases.", "r²SCAN can give a metal moments that are too large, or that the real one lacks, and can choose the wrong order."], "structure": {"cell": {"a": 18.692, "b": 5.212, "c": 6.971, "beta": 107.68}, "sites": [["La", "4i", 0.0885, 0, 0.4594], ["La", "4i", 0.1709, 0, 0.9968], ["La", "4i", 0.3028, 0, 0.6575], ["La", "4i", 0.4727, 0, 0.1987], ["Co", "2a", 0, 0, 0], ["Cu", "4i", 0.3244, 0, 0.2622]], "relaxed_in": "r²SCAN", "starting_structure": "a guess, made by putting other elements into a known structure and scaling its cell"}, "values": {"filled_shells": {"La 5d": {"electrons_per_atom": 2.4, "centre_eV": -1.27, "lower_mark_eV": -3.2, "upper_mark_eV": -0.3}, "La 4f": {"electrons_per_atom": 0.1, "centre_eV": -0.97, "lower_mark_eV": -3.0, "upper_mark_eV": -0.1}, "Co 3d": {"electrons_per_atom": 7.7, "centre_eV": -1.95, "lower_mark_eV": -3.0, "upper_mark_eV": -0.9}, "Cu 3d": {"electrons_per_atom": 9.6, "centre_eV": -3.19, "lower_mark_eV": -3.3, "upper_mark_eV": -3.0}}, "states_at_the_fermi_level_per_eV_per_atom": 0.97, "mean_states_per_eV_per_atom_in_ranges_from_the_fermi_level": {"−1.5 to 0 eV": 1.2, "−0.3 to 0 eV": 0.96, "0 to 0.3 eV": 0.9, "0 to 1.5 eV": 1.42}, "shares_at_the_fermi_level_percent": {"La 5d": 69, "La 4f": 9, "Co 3d": 4, "Cu 3d": 2, "the rest": 16}, "states_at_the_fermi_level_per_eV_per_atom_of_its_element": {"La 5d": 0.92, "La 4f": 0.11, "Co 3d": 0.45, "Cu 3d": 0.086}}, "ground_state": {"method": "r²SCAN", "program": "our DFT code", "energy_above_hull_meV_per_atom": 45, "magnetic_order": "antiferromagnetic"}, "notes_on_the_results": {"notes": ["Within 1.5 eV of the Fermi level the density of states, per eV and atom and averaged over about 0.1 eV, is highest (2.24) at the upper end of that range. Within 1.5 eV of the Fermi level it is lowest (0.87) at +0.15 eV."]}, "run_times": {"this_property": ["Our DFT code, r²SCAN single point with density of states (22 atoms, 105 k-points, 520-point k-mesh for the density of states, spin-polarised): 10 min on 16 vCPUs (AMD EPYC)."]}}